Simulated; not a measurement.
{"property": "core-level binding energies and their shifts (XPS)", "surface": "fluorinated monoclinic HfO₂(001), with 7.6 bridging F per nm²", "species": "B2H6 (diborane), adsorbed whole. 1 of its H is bonded to 1 Hf of the surface.", "structure_from": "r²SCAN+rVV10 in our DFT code relaxed it, after a search with a learned potential. It's the lowest structure found in which the adsorbate stays whole, but the search also met a lower product of a reaction. In that functional it lies at -0.55 eV from the clean slab and the free adsorbate.", "series": ["Core levels after adsorption of B2H6 on monoclinic HfO₂(001), changing how the surface is ended"], "slab": "The slab was cut from the bulk crystal, with 4 trilayers, of which the lowest is held. Water was split on it, at places that were sought with the learned potential PET-MAD and ranked in r²SCAN+rVV10, and each OH was then replaced by F. Its back has the same ending, which is held too. Here its cell has 16 F, 56 O, 32 Hf, 2 B and 6 H in all, on 1.06 nm², which makes 0.95 of the added species per nm². A form in which half of the F have changed places with O is lower by about 0.01 eV for each F. The clean face is metastable, as a rearranged form of a slab of 104 atoms lies about 0.2 eV lower in r²SCAN+rVV10.", "definition": "A binding energy is the energy that takes one electron out of that atom's core shell, with the other electrons relaxed and the nuclei held, as in the main line of an X-ray photoelectron spectrum (XPS). It counts from the clean face's vacuum level, with the substrate's own lines held where they are on the clean face, as spectra are aligned in practice. A measured spectrum counts from the sample's Fermi level, and so lies several eV lower, so it's the distances between the lines here, the substrate's included, that compare with one. A shift is this line less the other, so that a positive one is a higher binding energy. Its initial-state part is the change in the depth of the shell's Kohn–Sham level without a hole, and its final-state part is the rest, which is negative where the hole is better screened. Satellites, multiplets and vibrations are left out.", "method": "Plane-wave PAW DFT in VASP 6.6.1, in r²SCAN, HSE06 and PBEsol, all on that one structure, with a cutoff of 450 eV, real-space projectors, Gaussian smearing of 0.05 eV, the Γ point, and the Coulomb kernel cut off across the vacuum. The PAW files are F, O, Hf_sv_GW, B and H. Each energy is the difference of two self-consistent total energies, with and without the hole (ΔSCF). The hole is spherical and has no spin, and the rest of the core is frozen. The runs have no spin. The electron leaves the slab. Our own classical correction turns the thin slab, with a hole in every cell, into a thick solid with one hole. It treats the hole as a charge in a layered dielectric (after Komsa and Pasquarello, Phys. Rev. Lett. 110, 095505, 2013), whose permittivity is the slab's own answer to a field in r²SCAN. With a hole the bands' fillings are held, with few or no empty bands, so VASP's warnings of too few bands and of their order are expected. The energy is minimised until a step gains under 3 meV, or for at most 16 steps (twice, if those still gain over 30), in PBEsol from the ground state's orbitals, and then in each other functional from the last one's. That aims at the state which grows out of the ground state, though where the hole pulls an empty level down, electrons can drift into it. Charges are Bader's, from critic2, and count the hole's own. They're only a rough guide to a shift, since a hole makes its atom's basin swell, and the border between two atoms of one element moves easily. So a species' gain of Bader electrons overstates what the hole draws from the slab, most of all where its atom is bonded to the surface. A bond here is a distance within about 0.4 Å of the sum of two covalent radii.", "scale": "The calculation gives only differences, so each functional is made to match one measured line of each element, which no shift depends on: B 1s at 199.98 eV in BCl3 gas (as given by Beach, 1985); Hf 4f7/2 at 14.2 eV from the Fermi level in hafnium (as given by the X-Ray Data Booklet), with HSE06 made to match r²SCAN on HfCl4 gas instead; O 1s at 539.9 eV in H2O gas (as given by Ozaki et al., 2016). ", "known_errors": "Our lab check was on OH, water and small molecules on oxides, half of them on TiO₂. r²SCAN missed 14 measured shifts between two lines of one element in one sample by 0.30 eV on average, or 11% of their mean size (HSE06 by 0.31 eV and PBEsol by 0.29 eV), and by 1.1 at most, and had the right sign in 14 of the 14 of 0.2 eV or more. It missed 4 distances between lines of unlike elements by 0.34 eV on average, or 0.16% (HSE06 by 0.26 eV and PBEsol by 0.53 eV), and by 0.5 at most. That met our own marks. It had no case like this one, with such a species on this sort of substrate, so these values' errors may be larger. A transition metal's own line in a compound is less sure: r²SCAN missed 6 measured shifts of Ti, Cr, Fe and Co between gases by 0.45 eV on average, or 18% (HSE06 by 0.30 eV). The scale of Hf is set in a metallic crystal, and carries over to other materials less well. On such scales r²SCAN's binding energies of gases were off from measurements by -0.1 to +0.1 eV for Sn, -1.2 to -0.3 eV for Ti, -1.1 to -0.3 eV for Cr, +0.3 to +0.4 eV for Fe and +0.2 to +0.9 eV for Co (at most 0.3%), and no other element was tested. A distance between such a line and another element's has that error too, and shifts between like compounds should be surer. On the molecules by which we chose the PAW files, r²SCAN's shifts differed on average from those of all-electron PySCF, whose whole core relaxes, by 0.10 eV for B (3%; 5 molecules; 0.12 eV in the final-state part alone), 0.04 eV for Hf (2%; 3 molecules; 0.25 eV in the final-state part alone) and 0.03 eV for O (2%; 8 molecules; 0.05 eV in the final-state part alone). In tests on a few insulators and semiconductors, a line moved by 0.03 eV on average and 0.16 at most with the holes twice as far apart, at the same coverage (21 holes, in PBEsol); by 0.03 eV on average and 0.10 at most with a thicker slab (9 holes, in PBEsol); by 0.01 eV on average and 0.08 at most with a finer k-mesh (15 holes, in PBEsol); by 0.03 eV on average and 0.13 at most with a cutoff of 600 eV and exact projectors (9 holes, in r²SCAN). Between our thin slabs of one compound, the distance of the substrate's own lines from each other varies by up to about 0.4 eV (0.7 in SrTiO₃). No shift of a surface species from a free molecule was checked against measurements, and such a one also has the error of the face's vacuum level. The lines are for this coverage, and include the field of the species in the other cells. In three PBEsol tests outside metals, a quarter of the coverage moved a line by 0.14 to 0.37 eV, or 14 to 27% of the species' change to the vacuum level. A line also depends on its structure: bonds 0.02 Å shorter moved one molecule's Hf 4f by 0.22 eV.", "substrate": {"about": "Its own lines are of a hole on one atom near the clean slab's middle, which is only 5 Å under its outermost atoms, moved by their initial-state shifts to the mean of that element's atoms there.", "binding_energy_eV": {"Hf 4f7/2": {"r²SCAN": 22.56, "HSE06": 22.59, "PBEsol": 22.15}, "O 1s": {"r²SCAN": 536.44, "HSE06": 536.48, "PBEsol": 536.52}}, "standard_deviation_of_those_atoms'_levels_in_r²SCAN_eV": {"Hf": 0.04, "O": 0.17}, "electronic_permittivity_in_the_slab's_middle_in_r²SCAN": 4.3, "change_of_the_vacuum_level_from_the_clean_face's_in_r²SCAN_eV": -0.33}, "lines": [{"line": "B 1s", "atom": "B1", "which_is": "B in B2H6, bonded to 4 H and B", "atoms_like_it_with_itself": 1, "bond_lengths_ang": {"H": [1.19, 1.19, 1.32, 1.32], "B": [1.73]}, "height_over_the_clean_face's_outermost_heavy_atom_ang": 2.5, "binding_energy_eV": {"r²SCAN": 196.1, "HSE06": 196.01, "PBEsol": 196.19}, "shifts": [{"from": "free B2H6's B bonded to 4 H and B", "eV": {"r²SCAN": -0.7, "HSE06": -0.63, "PBEsol": -0.82}, "initial-state_part_in_r²SCAN_eV": 0.56, "final-state_part_in_r²SCAN_eV": -1.26}], "in_r²SCAN": {"bader_charge_without_and_with_the_hole_e": [1.81, -0.1], "species'_gain_of_bader_electrons_with_the_hole": 0.15, "correction_for_the_hole's_images_already_included_eV": 3.51}}, {"line": "B 1s", "atom": "B2", "which_is": "B in B2H6, bonded to 4 H and B", "atoms_like_it_with_itself": 1, "bond_lengths_ang": {"H": [1.18, 1.21, 1.3, 1.31], "B": [1.73]}, "height_over_the_clean_face's_outermost_heavy_atom_ang": 1.8, "binding_energy_eV": {"r²SCAN": 196.45, "HSE06": 196.35, "PBEsol": 196.54}, "shifts": [{"from": "free B2H6's B bonded to 4 H and B", "eV": {"r²SCAN": -0.35, "HSE06": -0.29, "PBEsol": -0.47}, "initial-state_part_in_r²SCAN_eV": 1.09, "final-state_part_in_r²SCAN_eV": -1.44}], "in_r²SCAN": {"bader_charge_without_and_with_the_hole_e": [1.83, -0.05], "species'_gain_of_bader_electrons_with_the_hole": 0.14, "correction_for_the_hole's_images_already_included_eV": 3.44}}, {"line": "Hf 4f7/2", "atom": "Hf3", "which_is": "surface Hf bonded to 4 O, 2 F and H", "atoms_like_it_with_itself": 1, "bond_lengths_ang": {"O": [1.94, 2.04, 2.11, 2.19], "F": [2.09, 2.14], "H": [2.26]}, "height_over_the_clean_face's_outermost_heavy_atom_ang": -1.1, "binding_energy_eV": {"r²SCAN": 22.72, "HSE06": 22.76, "PBEsol": 22.3}, "shifts": [{"from": "the substrate's own line", "eV": {"r²SCAN": 0.16, "HSE06": 0.17, "PBEsol": 0.16}, "initial-state_part_in_r²SCAN_eV": -0.11, "final-state_part_in_r²SCAN_eV": 0.27}], "in_r²SCAN": {"bader_charge_without_and_with_the_hole_e": [2.64, 2.8], "correction_for_the_hole's_images_already_included_eV": 2.93}}], "agreement_of_the_functionals": {"shifts_whose_sign_they_agree_on": 3, "shifts_whose_sign_they_disagree_on": 0, "their_mean_span": "0.13 eV, or 31% of the shifts' mean size"}, "clean_face's_top_atoms'_binding_energies_in_r²SCAN_eV": ["Hf bonded to 4 O and 2 F, 1.1 Å deep: 22.73", "Hf bonded to 5 O and 2 F, 1.4 Å deep: 22.87"], "structure": {"about": "In Å, with z along the outward normal. The atoms with lines are numbered, and the rest of the species and the slab's nearest atoms follow.", "cell_ang": [[10.179, 0.0, 0.0], [0.0, 10.368, 0.0], [0.0, 0.0, 24.0]], "atoms": ["B1 0.00 0.00 0.00", "B2 -0.51 -1.51 -0.67", "Hf3 -1.09 -2.39 -3.55", "H -0.46 0.35 1.03", "H 0.47 -1.22 0.16", "H 0.80 0.65 -0.59", "H 0.06 -1.83 -1.69", "H -1.00 -0.32 -0.80", "H -1.28 -2.25 -0.16", "O -2.40 -1.25 -2.68", "O 0.24 -1.00 -4.20", "F -2.09 -3.87 -2.45", "O -1.64 -3.91 -4.91", "F 0.56 -3.68 -3.14", "O -2.10 -1.38 -5.21", "F -2.05 1.30 -2.47", "F 0.57 1.56 -3.11", "O 2.76 -1.24 -2.68", "F 3.02 1.32 -2.47", "Hf -3.16 0.11 -3.86", "Hf -0.52 -0.27 -6.13", "Hf -3.14 -5.07 -3.84", "Hf 1.94 0.10 -3.85", "Hf -2.75 -2.90 -6.56"]}, "run_times": ["the ground state of a slab in VASP, in PBEsol and then r²SCAN and then HSE06, with its answer to a field (112 atoms): 2,791 s on 16 vCPUs (AMD EPYC).", "a core hole of a slab in VASP, in PBEsol and then r²SCAN and then HSE06, 3 runs (112 atoms): 1,409 to 2,015 s each on 16 vCPUs (AMD EPYC, Intel Xeon)."]}